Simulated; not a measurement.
{"formula": "FeSi4As4", "space_group": "P1", "property": "infrared spectrum", "method": {"name": "r²SCAN, from the harmonic vibrations at Γ and the Born charges", "program": "dft", "known_error": "In our tests of r²SCAN on 200 measured infrared and Raman lines of 41 crystals, half of the frequencies were within 1.6% and nine in ten within 7%, soft ones worst, but no intensity was compared with a measurement."}, "notes": ["By symmetry, the optical modes are 24A, seen in both Raman and infrared spectra.", "Only a few kinds of bond are examined in naming a mode's motion, so it may also stretch others.", "The lines are at their harmonic, transverse frequencies. Stability away from Γ wasn't calculated. Intensities are areas, averaged over directions and for a mole of the formula as it's written. A relative one has the largest as 100. Only the main shares of the kinetic energy are given.", "The remaining notes are on the crystal's structure and ground state.", "r²SCAN puts the magnetic metals Cr, Fe and Co too low in energy beside many of their compounds, so one that has been made can seem unstable, most of all where that element is among its competing phases.", "The gap in r²SCAN is typically 20 to 30% too narrow, by our tests."], "structure": {"cell": {"a": 5.073, "b": 5.781, "c": 6.3, "alpha": 85.16, "beta": 68.42, "gamma": 70.17}, "sites": [["Fe", "1a", 0, 0, 0], ["Si", "1a", 0.2402, 0.3536, 0.4351], ["Si", "1a", 0.3345, 0.6206, 0.8926], ["Si", "1a", 0.6936, 0.7943, 0.2132], ["Si", "1a", 0.8551, 0.98, 0.7082], ["As", "1a", 0.1617, 0.0223, 0.3142], ["As", "1a", 0.3335, 0.2321, 0.7744], ["As", "1a", 0.6372, 0.4163, 0.1194], ["As", "1a", 0.7621, 0.6573, 0.5694]], "relaxed_in": "r²SCAN", "starting_structure": "a calculated one from the Alexandria database"}, "values": {"infrared_active_lines": 24, "strongest_line_cm-1": 406, "its_intensity_km_per_mol": 600, "total_intensity_km_per_mol": 3573, "highest_polar_longitudinal_frequency_cm-1": 441, "lines": [{"frequency_cm-1": 147, "symmetry": "A", "relative_intensity": 0, "raman_active": true, "kinetic_energy": "As 76%, Si 22%"}, {"frequency_cm-1": 152, "symmetry": "A", "relative_intensity": 0, "raman_active": true, "kinetic_energy": "As 79%, Si 20%"}, {"frequency_cm-1": 157, "symmetry": "A", "relative_intensity": 0, "raman_active": true, "kinetic_energy": "As 77%, Si 22%"}, {"frequency_cm-1": 163, "symmetry": "A", "relative_intensity": 1, "raman_active": true, "kinetic_energy": "As 80%, Si 18%"}, {"frequency_cm-1": 172, "symmetry": "A", "relative_intensity": 2, "raman_active": true, "kinetic_energy": "As 84%"}, {"frequency_cm-1": 174, "symmetry": "A", "relative_intensity": 0, "raman_active": true, "kinetic_energy": "As 78%, Si 20%"}, {"frequency_cm-1": 177, "symmetry": "A", "relative_intensity": 1, "raman_active": true, "kinetic_energy": "As 86%"}, {"frequency_cm-1": 193, "symmetry": "A", "relative_intensity": 0, "raman_active": true, "kinetic_energy": "As 84%"}, {"frequency_cm-1": 219, "symmetry": "A", "relative_intensity": 1, "raman_active": true, "kinetic_energy": "As 97%"}, {"frequency_cm-1": 256, "symmetry": "A", "relative_intensity": 20, "raman_active": true, "kinetic_energy": "Fe 66%, As 26%"}, {"frequency_cm-1": 267, "symmetry": "A", "relative_intensity": 32, "raman_active": true, "kinetic_energy": "Fe 57%, As 28%, Si 15%"}, {"frequency_cm-1": 269, "symmetry": "A", "relative_intensity": 28, "raman_active": true, "kinetic_energy": "Fe 65%, As 25%"}, {"frequency_cm-1": 320, "symmetry": "A", "relative_intensity": 13, "raman_active": true, "kinetic_energy": "Si 72%, As 21%", "motion": "stretches Si–As"}, {"frequency_cm-1": 328, "symmetry": "A", "relative_intensity": 21, "raman_active": true, "kinetic_energy": "Si 78%, As 18%", "motion": "stretches Si–As"}, {"frequency_cm-1": 332, "symmetry": "A", "relative_intensity": 6, "raman_active": true, "kinetic_energy": "Si 81%, As 16%", "motion": "stretches Si–As"}, {"frequency_cm-1": 338, "symmetry": "A", "relative_intensity": 50, "raman_active": true, "kinetic_energy": "Si 85%", "motion": "stretches Si–As"}, {"frequency_cm-1": 341, "symmetry": "A", "relative_intensity": 35, "raman_active": true, "kinetic_energy": "Si 78%, As 21%", "motion": "stretches Si–As"}, {"frequency_cm-1": 354, "symmetry": "A", "relative_intensity": 39, "raman_active": true, "kinetic_energy": "Si 83%, As 15%", "motion": "stretches Si–As"}, {"frequency_cm-1": 373, "symmetry": "A", "relative_intensity": 80, "raman_active": true, "kinetic_energy": "Si 77%", "motion": "stretches Si–As and Fe–Si"}, {"frequency_cm-1": 390, "symmetry": "A", "relative_intensity": 26, "raman_active": true, "kinetic_energy": "Si 76%, As 18%", "motion": "stretches Si–As"}, {"frequency_cm-1": 406, "symmetry": "A", "relative_intensity": 100, "raman_active": true, "kinetic_energy": "Si 80%", "motion": "stretches Si–As and Fe–Si"}, {"frequency_cm-1": 408, "symmetry": "A", "relative_intensity": 10, "raman_active": true, "kinetic_energy": "Si 80%", "motion": "stretches Si–As"}, {"frequency_cm-1": 419, "symmetry": "A", "relative_intensity": 51, "raman_active": true, "kinetic_energy": "Si 80%", "motion": "stretches Si–As"}, {"frequency_cm-1": 427, "symmetry": "A", "relative_intensity": 79, "raman_active": true, "kinetic_energy": "Si 80%, As 15%", "motion": "stretches Si–As"}]}, "ground_state": {"method": "r²SCAN", "program": "dft", "energy_above_hull_meV_per_atom": 82, "magnetic_order": "none"}, "notes_on_the_results": {"notes": ["The Born charges, as means over directions and each element's atoms, are −5.36 for Fe, 2.04 for Si and −0.70 for As. A line's dipole needn't follow from the mean Born charges, since their principal values run from −6.52 to −4.18 for Fe, from 1.06 to 2.95 for Si and from −1.85 to 0.37 for As."]}, "run_times": {"this_property": ["r²SCAN DFPT Γ-point phonons, permittivity and Born charges with their ground state (9 atoms, 150 k-points, further k-points of its own for the field's response): 55 s on 16 vCPUs (AMD EPYC)."]}}